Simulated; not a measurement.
{"conductor": "WSi2 (C11b)", "space_group": "I4/mmm (139)", "shape": "a free-standing (110) film", "atoms_in_the_bare_cut's_repeat": "WSi2", "nominal_thickness_nm_at_r²SCAN's_lattice": 0.23, "series": ["The (110) films of WSi2 (C11b)"], "about": "The ballistic conductance counts the channels that are open along the current, with the atoms at rest. It's the most that this perfect periodic structure could pass, with ideal contacts, and isn't a resistivity: a real line conducts far less once it's longer than a mean free path, and roughness can scatter its surface's states most.", "method": "Plane-wave PAW DFT in VASP, in r²SCAN, PBEsol and RPBE, at 450 eV, with the datasets Si and W_sv, about 15 Å of vacuum and no dipole correction. The structure is r²SCAN's, and in PBEsol and RPBE it's scaled evenly to that method's own bulk volume, without being relaxed again. The self-consistent run, which gives the work function, has a Gaussian smearing of 0.06 eV, and k-points that span 60 Å or more. In its fixed potential we took the bands and their slopes at 622 k-points in r²SCAN, on a mesh that is 2 times as fine near the Fermi level. Our own script then continued each level linearly across its cell of that mesh, found the chemical potential at 300 K, and averaged the number of open channels over the electrons' energies. The bulk's values are calculated likewise, along the same direction. The nominal thickness is that of a layer that holds the conductor's atoms at the bulk's mean volume for an atom. The excess energy is at 0 K, over as much of the bulk crystal as its atoms make. 1 fΩ m² is 10⁻¹⁵ Ω m², and one quantum is 77.5 µS.", "structure_found_by": "It's a flat cut through the crystal. It keeps r²SCAN's bulk lattice along its plane, in the shortest repeat. PBEsol relaxed all its atoms, both as cut and from a shaken start with no symmetry. The shaken one ended 0.072 eV lower, and r²SCAN then relaxed that. Longer repeats and other packings weren't searched, so it needn't be the lowest form, and a real film might reconstruct or break up. r²SCAN's relaxation has 0.1 eV of smearing, and k-points that span 40 Å or more. With those it also tried a start with parallel moments. The cell is 0.481 eV lower with moments, so it was relaxed again with them, and the other methods start from those. Each method's final run also started from larger moments, whose state is taken, with no further relaxation, if it's over 3 meV lower. Another magnetic order may be lower still.", "tests": "Our sums gave free electrons' exact conductance within 1% in one, two and three dimensions, but they can miscount at a node or a small gap, usually upwards, unless the mesh there is very fine. Several metals' bulk conductances are within about 1% of those that a second code, our DFT code, gave by another method, and CoSi's and CuAl2's within 3%. A finer mesh moved most tested bulks' by at most about 1%. In seven films, of Cu, Ru, Mo, NiAl, MoP, CoSi and NbAs, a cutoff of 600 eV, 5 Å more vacuum, denser k-points or a finer mesh for the bands moved r²SCAN's conductance by at most 1.1%, its excess energy by 0.4% and its work function by 0.03 eV (0.7%). ", "lab_check": "The conductance hasn't been checked against measurements. The work functions missed our check, on 24 clean faces of ten elements, in films of 1.5 nm or more, against Derry, Kern and Worth's recommended values (as arXiv:1902.07811 quotes them). On average r²SCAN's were 0.28 eV (5.9%) off, PBEsol's 0.20 eV (4.2%) and RPBE's 0.41 eV (8.7%), mostly too low, where our mark was 5%. Their changes between faces were 38 to 43% off, against a mark of 35%, though about 89% had the right sign.", "doubts": ["Some of these results are doubtful; see the notes after them."], "results": {"r²SCAN": {"ballistic_conductance_along": {"[1-1-1]": {"in_quanta_of_2e2_over_h_per_nm_of_width": 4.95, "per_area_of_the_cross_section_per_fOhm_m2": 1.69, "the_bulk's_per_fOhm_m2": 0.152, "over_the_bulk's": 11.1, "quanta_with_the_chemical_potential_shifted_by_eV": {"-0.2": 4.41, "-0.1": 4.74, "+0.1": 4.97, "+0.2": 4.63}, "percent_in_the_up_spin": 41, "conductivity_over_the_bulk's_if_all_states_had_one_lifetime": 12.9}, "[1-10]": {"in_quanta_of_2e2_over_h_per_nm_of_width": 4.97, "per_area_of_the_cross_section_per_fOhm_m2": 1.7, "the_bulk's_per_fOhm_m2": 0.131, "over_the_bulk's": 12.9, "quanta_with_the_chemical_potential_shifted_by_eV": {"-0.2": 4.49, "-0.1": 4.86, "+0.1": 4.91, "+0.2": 4.6}, "percent_in_the_up_spin": 41, "conductivity_over_the_bulk's_if_all_states_had_one_lifetime": 16.1}}, "density_of_states_at_the_chemical_potential_per_eV_and_atom_of_the_conductor": 0.651, "the_bulk's_density_of_states": 0.0638, "work_function_eV": 4.75, "excess_energy_eV_per_atom": 1.812, "excess_energy_per_nominal_surface_J_m2": 2.46, "moments_in_the_atoms'_spheres_muB": {"least": -0.05, "most": 1.51, "sum": 1.41}}, "PBEsol": {"lengths_scaled_by": 0.9988, "ballistic_conductance_along": {"[1-1-1]": {"in_quanta_of_2e2_over_h_per_nm_of_width": 5.08, "per_area_of_the_cross_section_per_fOhm_m2": 1.73, "the_bulk's_per_fOhm_m2": 0.168, "over_the_bulk's": 10.3, "quanta_with_the_chemical_potential_shifted_by_eV": {"-0.2": 4.55, "-0.1": 4.9, "+0.1": 5.11, "+0.2": 4.87}, "percent_in_the_up_spin": 40, "conductivity_over_the_bulk's_if_all_states_had_one_lifetime": 12.6}, "[1-10]": {"in_quanta_of_2e2_over_h_per_nm_of_width": 5.06, "per_area_of_the_cross_section_per_fOhm_m2": 1.73, "the_bulk's_per_fOhm_m2": 0.138, "over_the_bulk's": 12.5, "quanta_with_the_chemical_potential_shifted_by_eV": {"-0.2": 4.62, "-0.1": 4.96, "+0.1": 5.07, "+0.2": 4.87}, "percent_in_the_up_spin": 40, "conductivity_over_the_bulk's_if_all_states_had_one_lifetime": 16.1}}, "density_of_states_at_the_chemical_potential_per_eV_and_atom_of_the_conductor": 0.69, "the_bulk's_density_of_states": 0.073, "work_function_eV": 4.84, "excess_energy_eV_per_atom": 1.964, "excess_energy_per_nominal_surface_J_m2": 2.67, "moments_in_the_atoms'_spheres_muB": {"least": -0.02, "most": 1.33, "sum": 1.29}}, "RPBE": {"lengths_scaled_by": 1.0097, "ballistic_conductance_along": {"[1-1-1]": {"in_quanta_of_2e2_over_h_per_nm_of_width": 4.95, "per_area_of_the_cross_section_per_fOhm_m2": 1.67, "the_bulk's_per_fOhm_m2": 0.159, "over_the_bulk's": 10.5, "quanta_with_the_chemical_potential_shifted_by_eV": {"-0.2": 4.6, "-0.1": 4.85, "+0.1": 4.85, "+0.2": 4.51}, "percent_in_the_up_spin": 41, "conductivity_over_the_bulk's_if_all_states_had_one_lifetime": 12.8}, "[1-10]": {"in_quanta_of_2e2_over_h_per_nm_of_width": 4.93, "per_area_of_the_cross_section_per_fOhm_m2": 1.66, "the_bulk's_per_fOhm_m2": 0.133, "over_the_bulk's": 12.5, "quanta_with_the_chemical_potential_shifted_by_eV": {"-0.2": 4.69, "-0.1": 4.9, "+0.1": 4.77, "+0.2": 4.6}, "percent_in_the_up_spin": 40, "conductivity_over_the_bulk's_if_all_states_had_one_lifetime": 16.2}}, "density_of_states_at_the_chemical_potential_per_eV_and_atom_of_the_conductor": 0.699, "the_bulk's_density_of_states": 0.0739, "work_function_eV": 4.66, "excess_energy_eV_per_atom": 1.641, "excess_energy_per_nominal_surface_J_m2": 2.18, "moments_in_the_atoms'_spheres_muB": {"least": -0.04, "most": 1.44, "sum": 1.36}}, "PBEsol+SOC": {"no_result": "It's magnetic in PBEsol, and we added spin–orbit coupling only where there are no moments."}}, "agreement_on_the_conductance_per_area": {"[1-1-1]": {"range_across_methods_as_percent_of_their_mean": 4, "it_is": "above the bulk's in every method"}, "[1-10]": {"range_across_methods_as_percent_of_their_mean": 4, "it_is": "above the bulk's in every method"}}, "inside_the_film": {"about": "In r²SCAN. The shares of the conductance along [1-1-1] weigh each state by its projections on the atoms' spheres, which favour d orbitals.", "layers": 1, "percent_of_the_conductance_by_layer_from_the_top": [["WSi2", 100.0]]}, "structure_in_r²SCAN": {"repeat_A": [[4.5148, 0.0, 0.0], [2.227, 3.9273, 0.0]], "currents'_directions": {"[1-1-1]": [1.0, 0.0, 0.0], "[1-10]": [0.503, -0.864, 0.0]}, "atoms_A": [["Si", 4.526, 2.606, 7.457], ["Si", 2.292, 1.304, 7.458], ["W", 0.038, -0.008, 7.459]], "their_moments_muB": [-0.05, -0.05, 1.51]}, "notes_on_the_results": {"doubts": ["It has moments in r²SCAN, unlike the bulk in these runs. r²SCAN tends to overestimate a metal's moments, so they may be too large or spurious."]}, "run_times": ["r²SCAN relaxation of a bulk crystal, in VASP, 2 runs (3 atoms): 59 to 133 s each on 16 vCPUs (AMD EPYC, Intel Xeon).", "r²SCAN bands of a bulk crystal, in VASP (3 atoms): 1,541 s on 32 vCPUs (Intel Xeon).", "PBEsol relaxation of a bulk crystal, in VASP, 2 runs (3 atoms): 16 to 63 s each on 16 vCPUs (AMD EPYC, Intel Xeon).", "PBEsol bands of a bulk crystal, in VASP (3 atoms): 377 s on 32 vCPUs (Intel Xeon).", "RPBE relaxation of a bulk crystal, in VASP, 2 runs (3 atoms): 25 to 100 s each on 16 vCPUs (AMD EPYC, Intel Xeon).", "RPBE bands of a bulk crystal, in VASP (3 atoms): 729 s on 32 vCPUs (AMD EPYC).", "PBEsol bands with spin–orbit coupling of a bulk crystal, in VASP (3 atoms): 2,118 s on 32 vCPUs (Intel Xeon).", "PBEsol relaxation of a film, in VASP, 2 runs (3 atoms): 19 to 90 s each on 16 vCPUs (AMD EPYC).", "r²SCAN relaxation of a film, in VASP, 2 runs (3 atoms): 204 to 1,041 s each on 16 vCPUs (AMD EPYC, Intel Xeon).", "r²SCAN single point of a film, in VASP, 2 runs (3 atoms): 373 to 378 s each on 16 vCPUs (AMD EPYC).", "r²SCAN bands of a film, in VASP (3 atoms): 1,501 s on 16 vCPUs (Intel Xeon).", "r²SCAN single point of a bulk crystal, in VASP (3 atoms): 194 s on 16 vCPUs (AMD EPYC).", "PBEsol bands of a film, in VASP (3 atoms): 1,395 s on 16 vCPUs (Intel Xeon).", "PBEsol single point of a film, in VASP (3 atoms): 132 s on 16 vCPUs (AMD EPYC).", "PBEsol single point of a bulk crystal, in VASP (3 atoms): 129 s on 16 vCPUs (Intel Xeon).", "RPBE bands of a film, in VASP (3 atoms): 1,014 s on 16 vCPUs (AMD EPYC).", "RPBE single point of a film, in VASP (3 atoms): 122 s on 16 vCPUs (AMD EPYC).", "RPBE single point of a bulk crystal, in VASP (3 atoms): 82 s on 16 vCPUs (Intel Xeon)."]}